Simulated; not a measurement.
{"formula": "KAgTeBr6", "space_group": "P312", "property": "refractive index and optical absorption", "method": {"name": "r²SCAN+rVV10 by independent particles, moved to HSE06's gap, without excitons, local fields, phonons or spin–orbit coupling", "program": "dft", "known_error": "In our tests on 54 crystals with direct gaps over 1.2 eV, it missed the refractive index measured below the gap by 3% on average, while Abbe numbers were about a quarter too high, and absorption near the edge was often only half the measured."}, "notes": ["If p, d or f levels of Te form a band edge, spin–orbit coupling mixes them, which can brighten a weak or forbidden transition, though not one that parity forbids, and can shrink the spread between polarisations.", "The onsets share the error of HSE06's gap. In our tests on 80 compounds of Cu or Ag, HSE06 missed the measured gap by 0.35 eV on average, and was usually too narrow.", "Coordinates of k are in the reciprocal axes of the conventional cell.", "The remaining notes are on the crystal's structure and ground state.", "r²SCAN+rVV10 puts Cu's and Ag's filled d levels too high, so such a compound's gap is typically 1 to 2 eV too narrow, and can close.", "With spin–orbit coupling a gap in r²SCAN+rVV10 is usually too narrow, so it needn't be nearer the real one than the gap without."], "caution": "Some of these results are doubtful; see the notes after them.", "values": {"refractive_index_at_long_wavelengths": 2.14, "electronic_permittivity": 4.6, "refractive_index_at_589_nm": 2.31, "refractive_index_at_589_nm_by_polarisation": {"across c": 2.34, "along c": 2.24}, "birefringence_at_long_wavelengths": 0.061, "birefringence_at_589_nm": 0.103, "abbe_number": 8.0, "onset_of_direct_absorption_at_1_per_μm_eV": 2.96, "onset_above_band_gap_eV": 0.07, "onset_of_direct_absorption_at_10_per_μm_eV": 3.29, "direct_absorption_at_589_nm_per_μm": 0, "efficiency_of_an_ideal_solar_cell_0.5_μm_thick_by_direct_absorption_percent": 5.1}, "structure": {"cell": {"a": 7.235, "c": 6.789}, "sites": [["K", "1a", 0, 0, 0], ["Ag", "1d", "1/3", "2/3", 0.5], ["Te", "1f", "2/3", "1/3", 0.5], ["Br", "6l", 0.3753, 0.0126, 0.7328]], "relaxed_in": "r²SCAN+rVV10", "starting_structure": "a calculated one from the Alexandria database"}, "ground_state": {"method": "r²SCAN+rVV10", "program": "dft", "energy_above_hull_meV_per_atom": 47, "magnetic_order": "none"}, "notes_on_the_results": {"notes": ["Every transition is moved up by 0.83 eV, which makes the least direct gap 2.90 eV, as in HSE06. That is also its band gap, to within 0.02 eV.", "The transition across r²SCAN+rVV10's least direct gap, at a point near k = (0.33, 0.33, 0.2), is weak: its Kane energy 2|p|²/m is 0.02 eV, as a mean over polarisations (0.04 across c and 0.00 along c). The first transition at that point whose mean Kane energy is 1 eV or more lies 0.92 eV higher.", "Some polarisation reaches 1 per μm at 2.95 eV, and at 3.35 eV all of them do, a spread of 0.39 eV. By axis, it is first reached at 2.95 eV across c and 3.35 eV along c.", "Up to 10 eV, the mean ε₂, smoothed by 0.1 eV, has peaks of 8.5 at 3.9 eV and 8.6 at 5.3 eV.", "Sunlight (AM1.5G) offers 2.5 mA/cm² above the band gap of 2.89 eV, of which a film 500 nm thick on a mirror, with no reflection at its front, absorbs 2.1. With only the radiative loss of a perfect absorber with that gap, a film's efficiency would be 5.1%.", "Spin–orbit coupling, which is left out, narrows the least direct gap by 0.33 eV, and may move the onsets by as much. The Abbe number would be lower, with the edge so near to blue light. A solar cell's efficiency could be far from this one.", "The remaining notes are on the crystal's structure and ground state.", "The crystal's relaxation began in space group C2 with 9 atoms in the primitive cell, and ended within 0.03 Å of the higher symmetry of space group P312."]}, "run_times": {"this_property": ["HSE06 single point with band energies (9 atoms, 32 k-points, bands at 8 k-points): 27 s on 16 vCPUs (AMD EPYC).", "r²SCAN+rVV10 single point with independent-particle optics (9 atoms, 60 k-points, 30-point k-mesh for the optics, 96 bands, k·p interpolation between the k-points): 38 s on 4 vCPUs (AMD EPYC).", "r²SCAN+rVV10 single point with independent-particle optics (9 atoms, 60 k-points, 1 k-point for the optics, 19 empty bands): 41 s on 4 vCPUs (AMD EPYC).", "Together these used 12 vCPU-minutes."]}}